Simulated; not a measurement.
{"formula": "CsTm2Cu3Se5", "space_group": "Cmcm", "property": "relaxed structure and formation energy", "method": {"name": "r²SCAN", "program": "our DFT code", "known_error": "On compounds of trivalent lanthanides with 4f in the core in our tests, it missed measured volumes by 1.5% and five formation enthalpies by 0.1 eV per atom on average. Its competing phases and elements may have used any of our builds. Put on one zero, their energies agreed within 0.13 meV per atom in nine of ten, but about one magnetic run in fifty ended in another state."}, "notes": ["A learned potential took the relaxation's first steps, and DFT finished it. No distortion of lower symmetry was looked for, except any that an order of spins or orbitals brings, so the crystal may be unstable against one.", "The hull is built from a list of measured and predicted phases of these elements, in the same method. Most of those were relaxed by a learned potential and then loosely by DFT, which in a few left the potential's cell as it was.", "A label such as Cu1 counts that element's sites, in the structure's order.", "The formation energy is relative to bcc Cs, hcp Tm (taken without spin, though weak 5d moments would lower that metal by about 25 meV per atom in r²SCAN with 4f frozen), fcc Cu and trigonal Se.", "Tm is calculated as trivalent, with its 4f electrons held in the core, so their moment and levels are left out. Its PAW file is pslibrary's, regenerated with an added f projector that was set by agreement with VASP.", "Holding 4f in the core leaves false steps in formation energy from one lanthanide to the next. The energy above the hull mostly cancels these steps. A frozen 4f shell overstates the lanthanides' contraction. In our r²SCAN tests against measured cells, insulators' volumes were typically 2% too large with Pr or Nd and 1 to 2% too small with Dy to Tm, against 0.5% too large with Y, La or Lu. Tm's empty 4f level may really lie below the conduction band, and narrow the gap.", "r²SCAN puts Cu's and Ag's filled d levels too high, so such a compound's gap is typically 0.6 to 1.1 eV too narrow, and can close."], "values": {"formation_energy_eV_per_atom": -1.306, "energy_above_hull_meV_per_atom": 8, "band_gap_eV": 1.54, "gap_is_direct": false, "least_direct_gap_eV": 1.63, "density_g_per_cm3": 6.87, "volume_Å3_per_atom": 23.23, "magnetic_order_without_4f_moments": "none", "dimensions_of_bonding": 3, "is_polar": false, "nearest_neighbours_Å": {"Cu–Se": 2.36, "Tm–Se": 2.79, "Cs–Se": 3.49}, "neighbours": {"Cs": "8 Se (2 at 3.49, 2 at 3.58 and 4 at 3.61 Å) [1 more Se at 4.35 Å]", "Tm": "6 Se (2 at 2.79, 2 at 2.80 and 2 at 2.89 Å) [TmSe₆ octahedron, angles 87 to 93°]", "Cu1": "4 Se (2 at 2.36 and 2 at 2.72 Å, the nearest two 119° apart) [CuSe₄ tetrahedron, uneven bonds, angles 104 to 121°]", "Cu2": "4 Se (2 at 2.49, 1 at 2.50 and 1 at 2.52 Å) and 1 Cu at 2.62 Å [CuSe₄ tetrahedron, angles 107 to 117°]", "Se1": "2 Cu at 2.36 Å (119° apart), 2 Tm at 2.79 Å and 2 Cs at 3.58 Å", "Se2": "2 Cu at 2.49 Å (110° apart), 3 Tm (1 at 2.79 and 2 at 2.89 Å) and 1 Cs at 3.49 Å", "Se3": "3 Cu (1 at 2.50, 1 at 2.52 and 1 at 2.72 Å), 2 Tm at 2.80 Å and 2 Cs at 3.61 Å"}, "shortest_distances_of_other_pairs_Å": {"Tm–Cu": 3.37, "Cs–Cu": 3.75}, "lowest_mixture_of_other_formulas": [{"formula": "CsTm3Se5", "space_group": "Pnma", "share_of_atoms": 0.545, "formation_energy_eV_per_atom": -2.142, "structure_is_by_analogy": true}, {"formula": "CsCu3Se3", "space_group": "Pm-3n", "share_of_atoms": 0.212, "formation_energy_eV_per_atom": -0.549, "structure_is_from": "Alexandria"}, {"formula": "Cu3Se2", "space_group": "P-42_1m", "share_of_atoms": 0.151, "formation_energy_eV_per_atom": -0.191, "structure_is_from": "the Materials Project"}, {"formula": "Cu", "share_of_atoms": 0.091}], "energy_above_that_mixture_meV_per_atom": 8}, "measured": ["Measured at an unlisted temperature: a = 4.094 Å, b = 14.662 Å and c = 17.176 Å (Strobel and Schleid, Zeitschrift für anorganische und allgemeine Chemie 630, 706, 2004; COD 1535238). The relaxed volume is 0.9% smaller. In the measured cell, the relaxed fractional coordinates put every atom within 0.05 Å of its measured place.", "Measured: volume 23.43 Å³/atom (diffraction)."], "structure": {"cell": {"a": 4.079, "b": 14.572, "c": 17.192}, "sites": [["Cs", "4c", 0, 0.0609, 0.25], ["Tm", "8f", 0, 0.1933, 0.5921], ["Cu", "4c", 0, 0.3446, 0.25], ["Cu", "8f", 0, 0.4186, 0.5322], ["Se", "4c", 0, 0.7626, 0.25], ["Se", "8f", 0, 0.169, 0.0688], ["Se", "8f", 0, 0.4366, 0.1122]], "relaxed_in": "r²SCAN", "before_relaxation": {"source": "a measured one from the Crystallography Open Database", "space_group": "Cmcm", "cell": {"a": 4.094, "b": 14.662, "c": 17.176}, "sites": [["Cs", "4c", 0, 0.0612, 0.25], ["Tm", "8f", 0, 0.1926, 0.5923], ["Cu", "4c", 0, 0.3454, 0.25], ["Cu", "8f", 0, 0.418, 0.5346], ["Se", "4c", 0, 0.7616, 0.25], ["Se", "8f", 0, 0.1713, 0.0699], ["Se", "8f", 0, 0.4369, 0.1121]]}}, "notes_on_the_results": {"notes": ["Through its 6 Se, Tm shares edges with 4 Tm and 5 Cu, and corners with 1 Tm (Tm–Se–Tm 153°) and 4 Cu. Through its 4 Se, Cu1 shares edges with 4 Tm, and corners with 6 Cu (Cu–Se–Cu 119 to 153°). Through its 4 Se, Cu2 shares edges with 3 Tm and 1 Cu, and corners with 4 Tm and 4 Cu (Cu–Se–Cu 110 to 153°). That count leaves out Cs.", "Another structure of this formula, one built by analogy with a form of CsHo₂Cu₃Se₅, in space group C2/m, lies 1 meV per atom below the crystal, which counts as a tie, and has nearly the same volume.", "The relaxed crystal is itself among the listed phases, one from the Materials Project, and the Materials Project or the COD lists a sample in its space group.", "No moments survive from a start with parallel spins.", "The band gap is indirect, from Γ to the zone-boundary point k = (0, 1, 0). The least direct gap lies at the zone-boundary point k = (0, 1, 0). Here k is in the reciprocal axes of the conventional cell."]}, "run_times": {"relaxation_and_ground_state": ["The learned potential PET-OMat, first guess at the structure, which DFT may not use (22 atoms): 11 s on 4 vCPUs (Intel Xeon).", "Our DFT code, r²SCAN single point (22 atoms, 20 k-points, spin-polarised): 45 s on 4 vCPUs (AMD EPYC).", "Our DFT code, r²SCAN single point (22 atoms, 96 k-points): 20 s on 16 vCPUs (AMD EPYC).", "Our DFT code, r²SCAN relaxation (22 atoms, 20 k-points, 5 steps): 14 s on 16 vCPUs (AMD EPYC).", "Our DFT code, r²SCAN single point with band energies (22 atoms, 20 k-points, bands at 60 k-points): 24 s on 16 vCPUs (AMD EPYC).", "Our DFT code, r²SCAN single point with band energies (22 atoms, 20 k-points, bands at 10 k-points): 31 s on 4 vCPUs (AMD EPYC).", "Together these used 21 vCPU-minutes."]}}